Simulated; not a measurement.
{"formula": "Ti4ZnPN2", "space_group": "P-6m2", "property": "Bader charges", "method": {"name": "r²SCAN, with Bader's analysis of the density", "program": "our DFT code", "known_error": "In our tests on over 100 crystals, our DFT code's and VASP's mean charges of an element differed by 0.01 e in the median, and by about 0.3 e at most, in perchlorates, where our DFT code's match a calculation with all the electrons."}, "notes": ["Sites are numbered by element in the order of the structure's list, and are given only where an element's atoms differ by 0.05 e or more.", "A Bader charge is not an oxidation state: in a salt it's usually smaller, and in an alloy it also counts how the atoms share the space.", "Our own script averages the atoms' charges, and gives any maximum of the density on a bond between two like atoms of a non-metal or metalloid to those atoms.", "Electrons between the atoms, as in an electride, count as an atom's unless the density has a maximum there."], "structure": {"cell": {"a": 3.077, "c": 12.289}, "sites": [["Ti", "2g", 0, 0, 0.36], ["Ti", "2h", "1/3", "2/3", 0.1772], ["Zn", "1a", 0, 0, 0], ["P", "1d", "1/3", "2/3", 0.5], ["N", "2i", "2/3", "1/3", 0.2642]], "relaxed_in": "r²SCAN", "starting_structure": "a calculated one from the Open Quantum Materials Database"}, "values": {"mean_charges_e": {"Ti": 1.53, "Zn": -0.96, "P": -1.36, "N": -1.9}, "charges_of_unlike_sites_e": {"Ti1": 1.58, "Ti2": 1.48}, "mean_basin_volumes_Å3": {"Ti": 9.4, "Zn": 21.4, "P": 18.4, "N": 11.7}}, "ground_state": {"method": "r²SCAN", "program": "our DFT code", "energy_above_hull_meV_per_atom": 109, "magnetic_order": "none"}, "run_times": {"this_property": ["Our DFT code, r²SCAN single point with Bader charges (8 atoms, 1,024 k-points): 38 s on 4 vCPUs (Intel Xeon)."]}}